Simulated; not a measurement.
{"film": "amorphous In–Ga oxide (In:Ga = 1:1)", "defect": "one H in an oxygen vacancy", "method": "Plane-wave PAW DFT in VASP 6.6.1, with the potentials In_d, Ga_d_GW, Zn, O and H, at 450 eV, in a periodic amorphous cell of about 72 metal atoms, made self-consistent at the one k-point (¼, ¼, ¼). Each run begins with a rough one in PBEsol, which in a charged cell gives a BRMIX warning, as it starts from neutral atoms. Every run is a single point at a structure that r²SCAN relaxed in our DFT code, in a cell that a learned potential had quenched. A defect's structure is a minimum from a search about one site. It needn't be the lowest there, nor its charge the stable one. The cell has one defect for about 100 O, and a uniform background cancels any charge. Its O are matched to the perfect film's by the least movement, which also names any vacant site, and a distance from the defect is from the nearest of that site and its H. r²SCAN and LAK are meta-GGAs, and HSE06 is a screened hybrid. A quadrupole coupling, as NMR sees it, is C_Q = eQV_zz/h, where V_zz is the largest principal value in size of the electric field gradient at the nucleus, with the atoms at rest and no spin. η is that tensor's asymmetry, from 0 to 1, and near 1 the sign of C_Q means little. Q is 2.85783 for ²H, −25.58 for ¹⁷O, 772 for ¹¹⁵In, 107 for ⁷¹Ga and 122 for ⁶⁷Zn, in mb (Pyykkö, Mol. Phys. 116, 1328, 2018), the last good to 8%. The cores are frozen, so their polarisation is left out. The atoms described are any H, any hydroxyl's O, the nearest metal to any H on metal and, where electrons are trapped, the nearby metal or pair of metals whose spheres gain most s electrons in r²SCAN. Beside an H, those must also match the metals that hold the electrons in our DFT code. If that leaves no O or no metal, the most changed one is added, which is that within 4 Å whose 1s level the defect moves most, up or down. In, Ga and Zn count as bonded to O within 2.65, 2.35 and 2.5 Å, and to H within 2.45, 2.2 and 2.25, and H to O within 1.3.", "film's_making": "The film is modelled by 8 cubic, periodic and stoichiometric cells of 180 atoms, with no surface and no hydrogen of their own. A learned potential cooled each from a melt, at 10 K/ps from 1,900 to 700 K, at no pressure. r²SCAN relaxed the cells to zero pressure, though a cube keeps a shear stress of about 1 GPa, and aged them: it put a vacancy (neutral, and +2) or a proton at each O, or a hydride beside each metal atom, relaxed, undid that and relaxed again, and kept any form that was over 0.04 eV lower with no O–O or metal–metal bond. A wider search can still find lower ones. A sputtered or ALD film isn't made so, and its structure may differ.", "known_errors": "Against PySCF's r²SCAN with all electrons in 11 small molecules, the gradients at In, Ga and Zn were on average 10 to 12% too small with the usual potentials, and 2 to 4% with semicore ones, which free the next s and p shells. With either they were about 4% too small at O, and 3% too large at H. In four cells of amorphous InGaZnO₄, semicore potentials raised In's by 10%, Ga's by 9% and Zn's by 4%. No value here is corrected for that. In five defects' cells with the usual potentials, a cutoff of 600 eV or four k-points moved an element's in r²SCAN by under 1% on average. No larger cell was tried, and no second code has repeated a film.", "lab_check": "Against seven measured couplings of Zn, Ga and O in crystalline oxides and hydroxides, r²SCAN's median miss was 20%, which misses our bar of 15%, LAK's 20% and HSE06's 18%. r²SCAN's were 20 to 26% too small at three Ga, 43% at the one Zn, and up to 17% too large at three O. With semicore potentials, which we tried afterwards, its median miss was 18%. We found none at In or H, or in a film.", "series": "Quadrupole couplings: single H atoms in oxygen vacancies in amorphous In–Ga oxide (In:Ga = 1:1)", "cell": {"name": "cell 6, site 79", "atoms_with_no_defect": "In36 Ga36 O108", "side_Å": 13.23, "film's_density_g/cm³": 6.02}, "charge": "+1", "hydrogen_is": "H on metal", "metals_about_the_vacant_site_in_the_perfect_film": "In3Ga", "atoms_within_4_Å_of_the_defect_or_described_below,_by_their_numbers_in_this_cell,_xyz_in_Å": "the vacant site: -0.20 -0.19 0.32; H 179: 0.00 0.00 0.00; In 15: 0.21 -1.29 -1.27; In 8: 1.34 0.89 1.34; O 117: 0.45 -0.52 2.51; Ga 62: -0.29 -2.10 1.80; In 29: -2.13 1.36 -0.33; O 116: -0.99 -2.60 0.07; O 119: -0.65 2.06 -1.63; O 137: 2.25 1.49 -0.49; O 168: -2.79 0.11 1.20; O 129: 0.48 2.77 1.26; O 158: -1.10 -1.05 -2.81; O 165: 1.71 -0.69 -2.79; O 150: -1.86 -1.96 2.70; O 95: 1.67 -2.76 -1.10; In 28: 1.00 3.26 -0.86; O 163: 1.08 -3.29 2.05; In 35: -3.41 -2.02 1.25; O 166: 3.81 -0.93 -0.61", "nuclei": [{"nucleus": "²H of atom 179", "is": "an H on metal", "neighbours_(and_how_many_O_each_metal_has)": "In at 1.82 Å (4 O), In at 2.10 Å (4 O); nearest O at 2.61 and 2.71 Å", "C_Q_MHz": {"r²SCAN": 0.051, "LAK": 0.053, "HSE06": 0.053}, "η": {"r²SCAN": 0.35, "LAK": 0.35, "HSE06": 0.38}}, {"nucleus": "¹⁷O of atom 117", "is": "the most changed O within 4 Å", "neighbours_(and_how_many_O_each_metal_has)": "Ga at 1.88 Å (4 O), In at 2.04 Å (4 O), In at 2.18 Å (5 O)", "from_the_defect_Å": 2.31, "in_the_perfect_film": "Ga at 1.92 Å (5 O), In at 2.08 Å (5 O), In at 2.10 Å (5 O)", "moved_from_there_Å": 0.37, "in_the_perfect_film_in_r²SCAN": {"C_Q_MHz": 4.35, "η": 0.63}, "C_Q_MHz": {"r²SCAN": 6.4, "LAK": 5.94, "HSE06": 6.65}, "η": {"r²SCAN": 0.09, "LAK": 0.06, "HSE06": 0.11}}, {"nucleus": "¹¹⁵In of atom 15", "is": "the nearest metal to an H on metal", "neighbours": "O at 2.03, 2.08, 2.22 and 2.22 Å; H at 1.82 Å; nearest metal Ga at 2.92 Å", "from_the_defect_Å": 1.82, "in_the_perfect_film": "O at 2.02, 2.06, 2.09, 2.23 and 2.27 Å; nearest metal Ga at 2.92 Å", "moved_from_there_Å": 0.12, "in_the_perfect_film_in_r²SCAN": {"C_Q_MHz": 272, "η": 0.6}, "C_Q_MHz": {"r²SCAN": 205, "LAK": 203, "HSE06": 215}, "η": {"r²SCAN": 0.56, "LAK": 0.54, "HSE06": 0.56}}], "other_atoms_within_4_Å": {"columns": "the atom (and its neighbours), its distance from the defect in Å, C_Q in MHz in the perfect film in r²SCAN, the same here in r²SCAN, LAK and HSE06, and η here in r²SCAN", "rows": ["In 8 (4 O and 1 H, was 5 O) 2.10 232 -223 -221 -239 0.83", "Ga 62 (4 O, was 5 O) 2.42 -13.2 27.3 27.3 27.9 0.78", "In 29 (4 O, was 5 O) 2.55 -180 237 237 250 0.38", "O 116 (InGa2, was In2Ga2) 2.55 -2.29 -3.58 -3.44 -3.69 0.68", "O 119 (In2Ga) 2.71 5.14 5.43 5.08 5.66 0.49", "O 137 (In2Ga) 2.75 4.66 4.91 4.56 5.12 0.52", "O 168 (In2Ga, was In2Ga2) 2.75 4.51 5.65 5.32 5.84 0.65", "O 129 (In2Ga) 3.08 4.56 4.69 4.38 4.89 0.65", "O 158 (In3) 3.19 4.47 4.81 4.42 5.05 0.48", "O 165 (In3Ga) 3.34 2.58 2.46 -2.26 2.67 0.99", "O 150 (In2Ga) 3.39 -2.17 2.99 2.85 3.14 0.73", "O 95 (In2Ga) 3.41 4.95 5.05 4.59 5.32 0.05", "In 28 (6 O) 3.52 -83 -78 -77 -83 0.49", "O 163 (In3Ga, was In2Ga) 3.77 -3.09 -2.98 -2.79 -3.12 0.49", "In 35 (5 O, was 6 O) 3.82 336 351 348 369 0.61", "O 166 (InGa2) 3.97 4.11 4.18 3.85 4.40 0.26"]}, "run_times": ["r²SCAN ground state, with core levels and field gradients, in VASP, 2 runs (180 atoms): 664 to 701 s each on 16 vCPUs (AMD EPYC).", "LAK ground state, with core levels and field gradients, in VASP (180 atoms): 1,493 s on 16 vCPUs (AMD EPYC).", "HSE06 ground state, with core levels and field gradients, in VASP (180 atoms): 2,507 s on 16 vCPUs (Intel Xeon)."]}